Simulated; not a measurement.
{"formula": "SrSn8", "space_group": "I4/mmm", "property": "relaxed structure and formation energy", "method": {"name": "r²SCAN", "program": "dft", "known_error": "On alloys and other crystals with few anions or none in our tests, it missed measured formation enthalpies by 0.05 eV per atom and volumes by 1.5% on average. Its competing phases and elements may have used any of our builds. Put on one zero, their energies agreed within 0.13 meV per atom in nine of ten, but about one magnetic run in fifty ended in another state."}, "notes": ["The values with spin–orbit coupling rest on a further run, with no atom moved. All the others leave it out.", "The hull is built from a list of measured and predicted phases of these elements, in the same method. Most of those were relaxed by a learned potential and then loosely by DFT, which in a few left the potential's cell as it was.", "The states at the Fermi level are averaged over about 0.1 eV.", "A label such as Sn1 counts that element's sites, in the structure's order.", "The formation energy is relative to fcc Sr (ferromagnetic in r²SCAN, unlike the real metal; the moments lower that metal by about 8 meV per Sr atom) and grey Sn.", "Our list of phases has no other structure of this formula, so none was compared.", "r²SCAN puts grey tin, the reference for Sn, about 0.1 eV per atom too far below white tin, the metal (against the real difference in Mehl et al., arXiv:2010.07168). So a metal's formation energy can be about 0.1 eV too high for each Sn atom, as our fit to measured intermetallics also finds, with a wide scatter. That changes its energy above the hull only where elemental Sn is a competing phase."], "caution": "Some of these results are doubtful; see the notes after them.", "structure": {"cell": {"a": 11.093, "c": 4.196}, "sites": [["Sr", "2a", 0, 0, 0], ["Sn", "8h", 0.318, 0.318, 0], ["Sn", "8i", 0.3403, 0, 0]], "relaxed_in": "r²SCAN", "before_relaxation": {"source": "a calculated one from the Alexandria database", "space_group": "I4/mmm", "cell": {"a": 10.338, "c": 4.899}, "sites": [["Sr", "2a", 0, 0, 0], ["Sn", "8h", 0.3203, 0.3203, 0], ["Sn", "8i", 0.3437, 0, 0]]}}, "values": {"formation_energy_eV_per_atom": 0.014, "energy_above_hull_meV_per_atom": 215, "cohesive_energy_eV_per_atom": 3.08, "band_gap_eV": 0.0, "states_at_fermi_level_per_eV_per_atom": 0.56, "unenhanced_sommerfeld_coefficient_mJ_per_K2_per_mol_of_atoms": 1.32, "density_g_per_cm3": 6.67, "volume_Å3_per_atom": 28.69, "magnetic_order": "none", "formation_energy_with_spin_orbit_eV_per_atom": 0.017, "band_gap_with_spin_orbit_eV": 0.0, "states_at_fermi_level_with_spin_orbit_per_eV_per_atom": 0.56, "dimensions_of_bonding": 3, "is_polar": false, "nearest_neighbours_Å": {"Sn–Sn": 2.99, "Sr–Sn": 3.54}, "neighbours": {"Sr": "12 Sn (8 at 3.54 and 4 at 3.78 Å)", "Sn1": "8 Sn (2 at 2.99, 4 at 3.40 and 2 at 3.54 Å, the nearest two 89° apart) and 2 Sr at 3.54 Å", "Sn2": "11 Sn (4 at 3.27, 4 at 3.40 and 3 at 3.54 Å) and 1 Sr at 3.78 Å"}, "lowest_mixture_of_other_formulas": [{"formula": "Sn", "share_of_atoms": 0.667}, {"formula": "SrSn2", "space_group": "P6_3mc", "share_of_atoms": 0.333, "formation_energy_eV_per_atom": -0.604, "structure_is_by_analogy": true}], "energy_above_that_mixture_meV_per_atom": 215}, "notes_on_the_results": {"notes": ["DFT reaches this structure both by itself and after a learned potential has taken the relaxation's first steps. No distortion of lower symmetry was looked for, except any that an order of spins or orbitals brings, so the crystal may be unstable against one.", "The crystal's relaxation moved far from the starting structure.", "No moments survive from a start with parallel spins."]}, "run_times": {"relaxation_and_ground_state": ["The learned potential PET-MAD, first guess at the structure, which DFT may not use (9 atoms): 15 s on 4 vCPUs (AMD EPYC).", "r²SCAN single point, 5 runs (9 atoms): from 12 s (160 k-points, spin-polarised, light settings) to 29 s (48 k-points, spin-polarised) on 4 vCPUs (Intel Xeon), summing to 1.8 min.", "r²SCAN relaxation, 5 runs (9 atoms): from 24 s (81 k-points, 2 steps) to 1.7 min (160 k-points, 9 steps) on 4 vCPUs (Intel Xeon), summing to 3.9 min.", "r²SCAN single point with band energies (9 atoms, 180 k-points, bands at 129 k-points): 11 s on 16 vCPUs (AMD EPYC).", "r²SCAN single point with density of states (9 atoms, 81 k-points, 648-point k-mesh for the density of states): 43 s on 4 vCPUs (Intel Xeon).", "r²SCAN+SOC single point with density of states (9 atoms, 81 k-points, 648-point k-mesh for the density of states): 26 s on 16 vCPUs (Intel Xeon).", "Together these used 37 vCPU-minutes."]}}